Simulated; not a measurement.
{"material": "Sb(0001) on MoN(0001) (δ-MoN structure)", "family": "metal films on conducting carbides and nitrides", "design": {"metal": "Sb(0001)", "substrate": "MoN(0001)"}, "interface": "Sb(0001) on MoN(0001) (δ-MoN structure)", "metal_structure": "α-arsenic", "model": "A clean film on a clean face, at 0 K. It is strained to a common cell with at least six of its atoms to a layer, and never to a smaller one or a multiple of that, even where the two lattices match, so it usually meets the face at many different sites. The work of adhesion is the work to part them, or twice the metal's surface energy if that is less. The contact angle follows from it by the Young–Dupré equation.", "method": "r²SCAN+rVV10 with PAW at 450 eV, in the DFT code. The learned potential PET-MAD searched for the face's reconstruction and the film's placing, and DFT relaxed the lowest that it found, with the ceramic's lower half held and the film's outer layers rigid. There is no dipole correction. Each material's crystal and surface energy, and an insulator's band edges, were calculated once beforehand, and aren't among this design's timed runs.", "check_against_measurements": {"summary": "The work of adhesion was compared with published wetting, mostly read at second hand (Samsonov 1980, Xiao 1996, Nicholas 1998, Frage 2002, and others). Nearly all is of liquid drops, whose works were divided by 0.78, the median ratio of the liquids' measured tensions to the calculated surface energies. Only six pairs on these crystals were scored, too few for a verdict. Changes between Ag, Cu, Co and Ni on TiN were 0.89 J/m² off, against 1.68 for predicting none. The one change of substrate was 2.7 J/m² off, against a single doubtful angle for Co on ZrN, so the least change is supported only for a change of metal. On TiN and TiC, Ag, Cu, Co and Sn came out 0.5 to 1.2 J/m² too high. Pairs that reacted in the laboratory or were disputed were left out, though some are allowed here, such as Co on TiC. The angle was not scored, and the height is unchecked. Those six are all on the rock salt structure. Two that were found later, Cu on Mo₂C and Ag on Ti₂SnC, were missed by 0.1 and 0.2 J/m². The second was calculated to wet fully, so its value is just twice silver's surface energy. The other structures are unchecked, as are films of Sb, Bi and compounds.", "properties": {"work of adhesion": {"bar": "missed, with an error in a change of 1.30 J/m² where at most 0.45 was allowed, on 4 independent changes where 8 were needed", "least_change_taken_as_resolved": "1.5 J/m²"}}}, "work_of_adhesion_J_per_m2": 0.6, "work_to_part_J_per_m2": 0.82, "work_to_part_before_sides_relax_J_per_m2": 1.06, "work_to_part_by_PET_MAD_J_per_m2": 0.45, "given_back_as_sides_relax_J_per_m2": {"film": 0.11, "ceramic": 0.12}, "contact_angle_degrees": 0, "metal_surface_energy_J_per_m2": 0.3, "ceramic_surface_energy_mean_of_both_faces_J_per_m2": 2.77, "first_layer_above_highest_ceramic_atom_angstrom": 1.6, "first_layer_to_nearest_ceramic_atom": {"Sb–N": {"least_angstrom": 2.12, "mean_angstrom": 2.45, "film_atoms": 7, "film_atoms_near_the_least": 5, "near_means_within_angstrom": 0.35}, "Sb–Mo": {"least_angstrom": 2.81, "mean_angstrom": 3.01, "film_atoms": 7, "film_atoms_near_the_least": 6, "near_means_within_angstrom": 0.35}}, "in_the_top_angstrom_of_a_cell_of_the_bare_face": "2 N", "area_angstrom2": 113.5, "film_principal_strains": [-0.0003, -0.0003], "angle_as_laid_between_film_shortest_in_plane_bond_and_face_shortest_repeat_degrees": 19.1, "k_mesh": [3, 3, 1], "crystals": ["MoN is indexed in P63mc, with a = 5.723 Å, c = 5.630 Å, as DFT relaxed it. It started from the Crystallography Open Database's entry 1532798, which PET-MAD relaxed first.", "Sb is indexed in R-3m, with a = 4.328 Å, c = 11.344 Å, as DFT relaxed it. It started from the Crystallography Open Database's entry 9009655, which PET-MAD relaxed first."], "structure_relaxed_by_PET_MAD": {"cell_angstrom": [[11.447, 0.0, 0.0], [-5.723, 9.913, 0.0], [0.0, 0.0, 32.588]], "elements": ["N", "N", "N", "N", "N", "N", "N", "N", "N", "N", "N", "N", "Mo", "Mo", "Mo", "Mo", "Mo", "Mo", "Mo", "Mo", "Mo", "Mo", "Mo", "Mo", "Mo", "Mo", "Mo", "Mo", "N", "N", "N", "N", "N", "N", "N", "N", "N", "N", "N", "N", "N", "N", "N", "N", "Mo", "Mo", "Mo", "Mo", "Mo", "Mo", "Mo", "Mo", "Mo", "Mo", "Mo", "Mo", "Mo", "Mo", "Mo", "Mo", "N", "N", "N", "N", "N", "N", "N", "N", "N", "N", "N", "N", "N", "N", "N", "N", "Mo", "Mo", "Mo", "Mo", "Mo", "Mo", "Mo", "Mo", "Mo", "Mo", "Mo", "Mo", "Mo", "Mo", "Mo", "Mo", "N", "N", "N", "N", "N", "N", "N", "N", "N", "N", "N", "N", "N", "N", "N", "N", "Mo", "Mo", "Mo", "Mo", "Mo", "Mo", "Mo", "Mo", "Mo", "Mo", "Mo", "Mo", "Mo", "Mo", "Mo", "Mo", "N", "N", "N", "N", "Sb", "Sb", "Sb", "Sb", "Sb", "Sb", "Sb", "Sb", "Sb", "Sb", "Sb", "Sb", "Sb", "Sb", "Sb", "Sb", "Sb", "Sb", "Sb", "Sb", "Sb", "Sb", "Sb", "Sb", "Sb", "Sb", "Sb", "Sb", "Sb", "Sb", "Sb", "Sb", "Sb", "Sb", "Sb", "Sb", "Sb", "Sb", "Sb", "Sb", "Sb", "Sb"], "positions_angstrom": [[8.576, 3.297, 5.509], [5.714, 8.253, 5.509], [2.853, 3.297, 5.509], [-0.009, 8.253, 5.509], [1.432, 0.835, 5.507], [-1.429, 5.792, 5.507], [7.156, 0.835, 5.507], [4.294, 5.792, 5.507], [1.422, 5.79, 5.5], [4.284, 0.833, 5.5], [7.146, 5.79, 5.5], [10.008, 0.833, 5.5], [5.722, 9.913, 6.669], [8.584, 4.956, 6.669], [-0.001, 9.913, 6.669], [2.86, 4.956, 6.669], [4.248, 2.454, 6.607], [1.387, 7.411, 6.607], [9.972, 2.454, 6.607], [7.11, 7.411, 6.607], [1.474, 2.451, 6.612], [-1.388, 7.408, 6.612], [7.197, 2.451, 6.612], [4.335, 7.408, 6.612], [2.859, 0.045, 6.61], [-0.003, 5.002, 6.61], [8.582, 0.045, 6.61], [5.72, 5.002, 6.61], [0.003, 3.298, 7.914], [-2.858, 8.255, 7.914], [5.727, 3.298, 7.914], [2.865, 8.255, 7.914], [1.44, 0.82, 8.093], [-1.422, 5.777, 8.093], [7.164, 0.82, 8.093], [4.302, 5.777, 8.093], [4.271, 0.84, 8.061], [1.409, 5.797, 8.061], [9.994, 0.84, 8.061], [7.133, 5.797, 8.061], [2.863, 3.303, 8.106], [0.001, 8.26, 8.106], [8.586, 3.303, 8.106], [5.724, 8.26, 8.106], [11.377, 0.058, 9.484], [8.515, 5.015, 9.484], [5.654, 0.058, 9.484], [2.792, 5.015, 9.484], [1.321, 2.517, 9.449], [-1.541, 7.473, 9.449], [7.044, 2.517, 9.449], [4.182, 7.473, 9.449], [0.048, 4.83, 9.457], [-2.814, 9.787, 9.457], [5.772, 4.83, 9.457], [2.91, 9.787, 9.457], [-1.311, 2.506, 9.453], [-4.172, 7.462, 9.453], [4.413, 2.506, 9.453], [1.551, 7.462, 9.453], [2.862, 1.652, 10.747], [-0.0, 6.609, 10.747], [8.585, 1.652, 10.747], [5.723, 6.609, 10.747], [-1.432, 4.131, 10.925], [-4.293, 9.088, 10.925], [4.292, 4.131, 10.925], [1.43, 9.088, 10.925], [0.0, 1.651, 10.925], [-2.862, 6.608, 10.925], [5.723, 1.651, 10.925], [2.862, 6.608, 10.925], [1.432, 4.131, 10.925], [-1.43, 9.088, 10.925], [7.155, 4.131, 10.925], [4.293, 9.088, 10.925], [-5.684, 9.815, 12.33], [-2.818, 4.873, 12.33], [0.033, 9.827, 12.327], [2.908, 4.881, 12.323], [4.185, 2.464, 12.3], [1.324, 7.427, 12.287], [9.902, 2.468, 12.281], [7.049, 7.422, 12.283], [1.535, 2.465, 12.288], [-1.332, 7.423, 12.303], [7.248, 2.467, 12.305], [4.39, 7.419, 12.304], [2.822, 0.119, 12.272], [-0.053, 5.083, 12.26], [8.533, 0.112, 12.266], [5.67, 5.08, 12.268], [-0.001, 3.331, 13.624], [-2.855, 8.272, 13.677], [5.708, 3.319, 13.679], [2.851, 8.261, 13.672], [1.413, 0.836, 13.73], [-1.448, 5.799, 13.732], [7.126, 0.839, 13.743], [4.288, 5.802, 13.757], [4.296, 0.826, 13.709], [1.448, 5.789, 13.665], [10.032, 0.821, 13.672], [7.17, 5.778, 13.68], [2.797, 3.312, 16.19], [-0.013, 8.272, 16.132], [8.549, 3.265, 16.132], [5.691, 8.288, 16.108], [-0.009, 0.078, 15.079], [-2.865, 4.976, 15.074], [5.711, 0.056, 15.103], [2.842, 4.993, 15.071], [1.421, 2.528, 14.958], [-1.44, 7.461, 15.047], [7.13, 2.501, 15.03], [4.256, 7.463, 15.069], [0.02, 4.963, 15.047], [2.843, 0.003, 15.087], [5.747, 4.964, 15.07], [8.59, 0.018, 15.032], [-1.437, 2.506, 14.975], [-4.293, 7.449, 15.012], [4.274, 2.491, 15.05], [1.426, 7.431, 15.055], [4.17, 0.853, 16.297], [1.372, 5.737, 16.22], [9.916, 0.86, 16.263], [7.174, 5.839, 16.25], [3.876, 11.898, 18.096], [7.905, 13.259, 18.219], [4.489, 16.112, 17.707], [1.562, 18.984, 17.818], [11.802, 14.708, 17.886], [8.812, 17.677, 17.692], [11.264, 10.552, 18.007], [2.868, 14.383, 19.412], [7.032, 15.868, 19.23], [3.94, 18.504, 19.464], [6.306, 11.225, 19.57], [11.245, 17.133, 19.349], [13.788, 9.936, 19.535], [10.365, 12.807, 19.66], [4.671, 9.517, 21.797], [8.76, 10.933, 21.797], [5.489, 13.765, 21.797], [2.219, 16.598, 21.797], [12.848, 12.349, 21.797], [9.577, 15.181, 21.797], [6.307, 18.014, 21.797], [3.854, 11.877, 23.307], [7.942, 13.293, 23.307], [4.672, 16.125, 23.307], [1.401, 18.958, 23.307], [12.03, 14.709, 23.307], [8.76, 17.542, 23.307], [11.212, 10.461, 23.307], [3.036, 14.237, 25.578], [7.124, 15.653, 25.578], [3.854, 18.486, 25.578], [6.307, 11.405, 25.578], [11.213, 17.07, 25.578], [13.666, 9.989, 25.578], [10.395, 12.821, 25.578], [4.671, 9.517, 27.088], [8.76, 10.933, 27.088], [5.489, 13.765, 27.088], [2.219, 16.598, 27.088], [12.848, 12.349, 27.088], [9.577, 15.181, 27.088], [6.307, 18.014, 27.088]]}, "structure_relaxed_by_DFT": {"cell_angstrom": [[11.447, 0.0, 0.0], [-5.723, 9.913, 0.0], [0.0, 0.0, 32.588]], "elements": ["N", "N", "N", "N", "N", "N", "N", "N", "N", "N", "N", "N", "Mo", "Mo", "Mo", "Mo", "Mo", "Mo", "Mo", "Mo", "Mo", "Mo", "Mo", "Mo", "Mo", "Mo", "Mo", "Mo", "N", "N", "N", "N", "N", "N", "N", "N", "N", "N", "N", "N", "N", "N", "N", "N", "Mo", "Mo", "Mo", "Mo", "Mo", "Mo", "Mo", "Mo", "Mo", "Mo", "Mo", "Mo", "Mo", "Mo", "Mo", "Mo", "N", "N", "N", "N", "N", "N", "N", "N", "N", "N", "N", "N", "N", "N", "N", "N", "Mo", "Mo", "Mo", "Mo", "Mo", "Mo", "Mo", "Mo", "Mo", "Mo", "Mo", "Mo", "Mo", "Mo", "Mo", "Mo", "N", "N", "N", "N", "N", "N", "N", "N", "N", "N", "N", "N", "N", "N", "N", "N", "Mo", "Mo", "Mo", "Mo", "Mo", "Mo", "Mo", "Mo", "Mo", "Mo", "Mo", "Mo", "Mo", "Mo", "Mo", "Mo", "N", "N", "N", "N", "Sb", "Sb", "Sb", "Sb", "Sb", "Sb", "Sb", "Sb", "Sb", "Sb", "Sb", "Sb", "Sb", "Sb", "Sb", "Sb", "Sb", "Sb", "Sb", "Sb", "Sb", "Sb", "Sb", "Sb", "Sb", "Sb", "Sb", "Sb", "Sb", "Sb", "Sb", "Sb", "Sb", "Sb", "Sb", "Sb", "Sb", "Sb", "Sb", "Sb", "Sb", "Sb"], "positions_angstrom": [[8.576, 3.297, 5.509], [5.714, 8.253, 5.509], [2.853, 3.297, 5.509], [-0.009, 8.253, 5.509], [1.432, 0.835, 5.507], [-1.429, 5.792, 5.507], [7.156, 0.835, 5.507], [4.294, 5.792, 5.507], [1.422, 5.79, 5.5], [4.284, 0.833, 5.5], [7.146, 5.79, 5.5], [10.008, 0.833, 5.5], [5.722, 9.913, 6.669], [8.584, 4.956, 6.669], [-0.001, 9.913, 6.669], [2.86, 4.956, 6.669], [4.248, 2.454, 6.607], [1.387, 7.411, 6.607], [9.972, 2.454, 6.607], [7.11, 7.411, 6.607], [1.474, 2.451, 6.612], [-1.388, 7.408, 6.612], [7.197, 2.451, 6.612], [4.335, 7.408, 6.612], [2.859, 0.045, 6.61], [-0.003, 5.002, 6.61], [8.582, 0.045, 6.61], [5.72, 5.002, 6.61], [0.003, 3.298, 7.914], [-2.858, 8.255, 7.914], [5.727, 3.298, 7.914], [2.865, 8.255, 7.914], [1.44, 0.82, 8.093], [-1.422, 5.777, 8.093], [7.164, 0.82, 8.093], [4.302, 5.777, 8.093], [4.271, 0.84, 8.061], [1.409, 5.797, 8.061], [9.994, 0.84, 8.061], [7.133, 5.797, 8.061], [2.863, 3.303, 8.106], [0.001, 8.26, 8.106], [8.586, 3.303, 8.106], [5.724, 8.26, 8.106], [11.377, 0.058, 9.484], [8.515, 5.015, 9.484], [5.654, 0.058, 9.484], [2.792, 5.015, 9.484], [1.321, 2.517, 9.449], [-1.541, 7.473, 9.449], [7.044, 2.517, 9.449], [4.182, 7.473, 9.449], [0.048, 4.83, 9.457], [-2.814, 9.787, 9.457], [5.772, 4.83, 9.457], [2.91, 9.787, 9.457], [-1.311, 2.506, 9.453], [-4.172, 7.462, 9.453], [4.413, 2.506, 9.453], [1.551, 7.462, 9.453], [2.862, 1.652, 10.747], [0.0, 6.609, 10.747], [8.585, 1.652, 10.747], [5.723, 6.609, 10.747], [-1.432, 4.131, 10.925], [-4.293, 9.088, 10.925], [4.292, 4.131, 10.925], [1.43, 9.088, 10.925], [0.0, 1.651, 10.925], [-2.862, 6.608, 10.925], [5.723, 1.651, 10.925], [2.862, 6.608, 10.925], [1.432, 4.131, 10.925], [-1.43, 9.088, 10.925], [7.155, 4.131, 10.925], [4.293, 9.088, 10.925], [-5.705, 9.872, 12.292], [-2.826, 4.93, 12.283], [0.01, 9.873, 12.294], [2.905, 4.938, 12.281], [4.214, 2.416, 12.275], [1.361, 7.377, 12.272], [9.938, 2.421, 12.263], [7.083, 7.372, 12.254], [1.491, 2.429, 12.267], [-1.376, 7.389, 12.277], [7.212, 2.442, 12.285], [4.341, 7.383, 12.268], [2.85, 0.129, 12.288], [-0.032, 5.091, 12.282], [8.563, 0.119, 12.282], [5.696, 5.089, 12.283], [0.005, 3.343, 13.658], [-2.863, 8.286, 13.686], [5.7, 3.324, 13.679], [2.864, 8.275, 13.677], [1.414, 0.853, 13.758], [-1.434, 5.81, 13.771], [7.133, 0.848, 13.762], [4.3, 5.821, 13.772], [4.294, 0.843, 13.719], [1.451, 5.798, 13.699], [10.037, 0.845, 13.709], [7.167, 5.796, 13.7], [2.89, 3.38, 16.193], [0.015, 8.3, 16.082], [8.551, 3.301, 16.09], [5.733, 8.321, 16.107], [-0.007, 0.113, 15.095], [-2.865, 4.999, 15.075], [5.704, 0.073, 15.09], [2.864, 5.026, 15.069], [1.461, 2.56, 14.975], [-1.428, 7.49, 15.035], [7.133, 2.527, 15.014], [4.303, 7.496, 15.056], [0.054, 4.973, 15.068], [2.843, 0.016, 15.095], [5.768, 4.981, 15.076], [8.605, 0.031, 15.045], [-1.429, 2.52, 14.994], [-4.298, 7.453, 15.02], [4.279, 2.503, 15.056], [1.432, 7.443, 15.042], [4.175, 0.892, 16.282], [1.428, 5.777, 16.23], [9.932, 0.865, 16.279], [7.255, 5.896, 16.247], [4.032, 11.945, 18.076], [7.867, 13.245, 18.177], [4.488, 16.08, 17.708], [1.642, 19.036, 17.666], [11.74, 14.77, 17.872], [8.885, 17.678, 17.708], [11.37, 10.574, 17.95], [2.796, 14.38, 19.344], [7.062, 15.869, 19.169], [4.005, 18.545, 19.358], [6.374, 11.175, 19.57], [11.331, 17.223, 19.312], [13.864, 9.99, 19.464], [10.362, 12.806, 19.559], [4.717, 9.524, 21.697], [8.805, 10.94, 21.697], [5.534, 13.772, 21.697], [2.264, 16.605, 21.697], [12.893, 12.356, 21.697], [9.623, 15.189, 21.697], [6.352, 18.021, 21.697], [3.899, 11.884, 23.207], [7.987, 13.3, 23.207], [4.717, 16.133, 23.207], [1.446, 18.965, 23.207], [12.076, 14.717, 23.207], [8.805, 17.549, 23.207], [11.258, 10.468, 23.207], [3.082, 14.244, 25.478], [7.17, 15.661, 25.478], [3.899, 18.493, 25.478], [6.352, 11.412, 25.478], [11.258, 17.077, 25.478], [13.711, 9.996, 25.478], [10.44, 12.828, 25.478], [4.717, 9.524, 26.989], [8.805, 10.94, 26.989], [5.534, 13.772, 26.989], [2.264, 16.605, 26.989], [12.893, 12.356, 26.989], [9.623, 15.189, 26.989], [6.352, 18.021, 26.989]]}, "work_of_adhesion_is_capped": "The calculated work to part is larger than the metal's own work of cohesion, so the work of adhesion is the latter. The work to part is the interface's, and a margin of under about 0.1 J/m² doesn't settle which would break first.", "run_times": ["search of a film's placings with PET-MAD (170 atoms): 167 s on 16 vCPUs (AMD EPYC).", "r²SCAN+rVV10 relaxation of a slab, 5 runs (42 to 170 atoms): 41 to 1,021 s each on 16 vCPUs (AMD EPYC)."]}